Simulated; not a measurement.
{"formula": "Sc2HfRu3Ge3", "space_group": "Amm2", "property": "orbital make-up of the electronic states", "method": {"name": "r²SCAN, with Löwdin's projections of the states", "program": "our DFT code", "known_error": "In our tests on 61 crystals, our DFT code and VASP agreed within 0.05 eV on a centre and 1 point on a share nine times in ten, but another choice of orbitals often changes a share by 10 to 60% of itself, and typically moves a centre by 0.1 eV, or by 0.3 for an early metal's d and 0.7 for a metal's p."}, "notes": ["Our DFT code projects the states on free atoms' orbitals, made orthogonal by Löwdin's method, and our own script averages over energy, so counts and shares are approximate.", "A shell's centre is the mean energy of the middle 80% of its filled states, over all its element's atoms, and its marks are the means around their 10% and 90% points. Its count includes its share of the bonds, so a formally empty shell has one too.", "Energies are from the Fermi level, and states are counted down to −12 eV, or −17 for Sc 3d, Hf 5d, Ge 4s and Ge 4p. A shell may have gaps between its marks, so its centre is a mean and needn't be a level. Weight in a distant band can pull a mark far out, and the centre too.", "Densities of states are of both spins, and are converged to about 5%, except beside narrow peaks and in dips. Those at the Fermi level are averaged over about 0.1 eV, so beside a steep edge they take in its tail.", "The rest of the states lies in shells that aren't named, such as most elements' outer s, or in no orbital, as between the atoms. Most metals' empty p shells aren't projected on, so their neighbours' counts and shares take in part of that weight.", "The d shell of Sc is wide enough to take in part of the neighbours' states, so its weight in the filled states and at the Fermi level can be too high.", "These states are calculated without spin–orbit coupling, which would split Hf 5d."], "caution": "The crystal's structure or ground state is in some doubt; see the notes after the results.", "structure": {"cell": {"a": 3.554, "b": 11.89, "c": 6.885}, "sites": [["Sc", "4d", 0, 0.2031, 0], ["Hf", "2a", 0, 0, 0.3917], ["Ru", "2b", 0.5, 0, 0.0481], ["Ru", "4e", 0.5, 0.1228, 0.668], ["Ge", "2a", 0, 0, 0.7992], ["Ge", "4e", 0.5, 0.1683, 0.2952]], "relaxed_in": "r²SCAN", "starting_structure": "a calculated one from the Open Quantum Materials Database"}, "values": {"filled_shells": {"Sc 3d": {"electrons_per_atom": 1.9, "centre_eV": -2.3, "lower_mark_eV": -6.3, "upper_mark_eV": -0.6}, "Hf 5d": {"electrons_per_atom": 3.0, "centre_eV": -2.82, "lower_mark_eV": -7.1, "upper_mark_eV": -0.8}, "Ru 4d": {"electrons_per_atom": 7.4, "centre_eV": -2.51, "lower_mark_eV": -4.7, "upper_mark_eV": -1.0}, "Ge 4s": {"electrons_per_atom": 1.3, "centre_eV": -9.55, "lower_mark_eV": -10.5, "upper_mark_eV": -6.2}, "Ge 4p": {"electrons_per_atom": 3.0, "centre_eV": -3.5, "lower_mark_eV": -5.5, "upper_mark_eV": -1.1}}, "states_at_the_fermi_level_per_eV_per_atom": 0.37, "mean_states_per_eV_per_atom_in_ranges_from_the_fermi_level": {"−1.5 to 0 eV": 0.63, "−0.3 to 0 eV": 0.32, "0 to 0.3 eV": 0.38, "0 to 1.5 eV": 0.58}, "shares_at_the_fermi_level_percent": {"Ru 4d": 46, "Sc 3d": 21, "Ge 4p": 14, "Hf 5d": 13, "Ge 4s": 2, "the rest": 5}, "states_at_the_fermi_level_per_eV_per_atom_of_its_element": {"Sc 3d": 0.34, "Hf 5d": 0.42, "Ru 4d": 0.51, "Ge 4s": 0.017, "Ge 4p": 0.15}}, "ground_state": {"method": "r²SCAN", "program": "our DFT code", "energy_above_hull_meV_per_atom": 0, "magnetic_order": "ferrimagnetic", "kind_of_order_is_decided_in_this_method": false}, "notes_on_the_results": {"notes": ["Within 1.5 eV of the Fermi level the density of states, per eV and atom and averaged over about 0.1 eV, is highest (1.06) at +0.90 eV. It stays above half of that from +0.68 to +1.43 eV. Within 1.5 eV of the Fermi level it is lowest (0.27) at +0.45 eV.", "The remaining notes are on the crystal's structure and ground state.", "The magnetic order is undecided, since the lowest states are too close to rank with confidence. DFT often gives a metal weak moments that the real one lacks, so this one's may not be real."]}, "run_times": {"this_property": ["Our DFT code, r²SCAN single point with density of states (9 atoms, 360 k-points, 2,299-point k-mesh for the density of states, spin-polarised): 1.9 min on 16 vCPUs (AMD EPYC)."]}}